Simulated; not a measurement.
{"formula": "Ag3TeS3I", "space_group": "R3m", "property": "electric field gradients and quadrupole couplings", "method": {"name": "r²SCAN+rVV10", "program": "dft", "known_error": "In our tests on 74 crystals, 83 quadrupole couplings of various elements lay typically 10% from the measured ones, and within 25% four times in five, though small ones can be far off."}, "notes": ["The gradients are for atoms at rest. Vzz is the tensor's principal value of largest size. A coupling is the size of eQVzz/h, for the isotope's tabulated quadrupole moment Q (Stone, IAEA, INDC(NDS)-0833, 2021).", "Spin–orbit coupling is left out, which can move the gradients at and beside Te and I. In our tests it moved some heavy elements' by next to nothing, and Bi's in Bi₂Se₃ by over half.", "The remaining notes are on the crystal's structure and ground state.", "r²SCAN+rVV10 puts Cu's and Ag's filled d levels too high, so such a compound's gap is typically 0.6 to 1.1 eV too narrow, and can close."], "caution": "Some of these results are doubtful; see the notes after them.", "structure": {"cell": {"a": 7.988, "c": 11.318}, "sites": [["Ag", "9b", 0.1247, 0.8753, 0], ["Te", "3a", 0, 0, 0.6659], ["S", "9b", 0.149, 0.851, 0.7735], ["I", "3a", 0, 0, 0.3265]], "relaxed_in": "r²SCAN+rVV10", "starting_structure": "a calculated one, made by putting other elements into a structure from the Materials Project or the Crystallography Open Database and relaxing it with the learned potential PET-OMat"}, "values": {"sites": {"Ag": {"Vzz_1e21_V_per_m2": 4.53, "asymmetry": 0.82}, "Te": {"Vzz_1e21_V_per_m2": -31.5, "asymmetry": 0.0}, "S": {"Vzz_1e21_V_per_m2": 18.7, "asymmetry": 0.59, "isotope": "33S", "quadrupole_coupling_size_MHz": 31.4, "highest_NQR_line_MHz": 16.6}, "I": {"Vzz_1e21_V_per_m2": -17.6, "asymmetry": 0.0, "Vzz_axis": "along c", "isotope": "127I", "quadrupole_coupling_size_MHz": 293, "highest_NQR_line_MHz": 87.9}}}, "ground_state": {"method": "r²SCAN+rVV10", "program": "dft", "energy_above_hull_meV_per_atom": 21, "magnetic_order": "none"}, "notes_on_the_results": {"notes": ["By Löwdin's projections, I's p orbital along the axis of Vzz holds 1.89 electrons, and the two across it 1.81 each on average. These counts move charge from anions to cations, so they compare only between sites with like neighbours, and to about 0.03 electron. In our tests an imbalance of under 0.2 electron followed the gradient poorly.", "Where the asymmetry is near 1, Vzz's sign and axis say little."]}, "run_times": {"this_property": ["r²SCAN+rVV10 single point with electric field gradients (8 atoms, 200 k-points): 31 s on 4 vCPUs (Intel Xeon).", "r²SCAN+rVV10 single point (8 atoms, 200 k-points): 41 s on 4 vCPUs (Intel Xeon).", "Together these used 4.8 vCPU-minutes."]}}